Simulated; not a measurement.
{"formula": "Y3Pd3Zn8", "space_group": "Immm", "property": "Bader charges", "method": {"name": "r²SCAN, with Bader's analysis of the density", "program": "our DFT code", "known_error": "In our tests on over 100 crystals, our DFT code's and VASP's mean charges of an element differed by 0.01 e in the median, and by about 0.3 e at most, in perchlorates, where our DFT code's match a calculation with all the electrons."}, "notes": ["Sites are numbered by element in the order of the structure's list, and are given only where an element's atoms differ by 0.05 e or more.", "A Bader charge is not an oxidation state: in a salt it's usually smaller, and in an alloy it also counts how the atoms share the space.", "Our own script averages the atoms' charges, and gives any maximum of the density on a bond between two like atoms of a non-metal or metalloid to those atoms.", "Electrons between the atoms, as in an electride, count as an atom's unless the density has a maximum there."], "structure": {"cell": {"a": 4.189, "b": 9.094, "c": 12.888}, "sites": [["Y", "2a", 0, 0, 0], ["Y", "4i", 0, 0, 0.3246], ["Pd", "2d", 0.5, 0, 0.5], ["Pd", "4h", 0, 0.232, 0.5], ["Zn", "8l", 0, 0.2751, 0.1253], ["Zn", "8l", 0, 0.3608, 0.32]], "relaxed_in": "r²SCAN", "starting_structure": "a calculated one from the Alexandria database"}, "values": {"mean_charges_e": {"Y": 1.7, "Pd": -0.88, "Zn": -0.31}, "charges_of_unlike_sites_e": {"Pd1": -0.79, "Pd2": -0.93, "Zn1": -0.24, "Zn2": -0.37}, "mean_basin_volumes_Å3": {"Y": 15.8, "Pd": 20.5, "Zn": 17.1}}, "ground_state": {"method": "r²SCAN", "program": "our DFT code", "energy_above_hull_meV_per_atom": 30, "magnetic_order": "none"}, "run_times": {"this_property": ["Our DFT code, r²SCAN single point with Bader charges (14 atoms, 400 k-points): 19 s on 16 vCPUs (AMD EPYC)."]}}